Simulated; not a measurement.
{"formula": "Y2ZnIn3", "space_group": "Pmm2", "property": "electric field gradients and quadrupole couplings", "method": {"name": "r²SCAN", "program": "dft", "known_error": "In our tests on 74 crystals, 83 quadrupole couplings of various elements lay typically 10% from the measured ones, and within 25% four times in five, though small ones can be far off."}, "notes": ["The gradients are for atoms at rest. Vzz is the tensor's principal value of largest size. A coupling is the size of eQVzz/h, for the isotope's tabulated quadrupole moment Q (Stone, IAEA, INDC(NDS)-0833, 2021). A site's number counts its element's sites in the structure's order.", "Spin–orbit coupling is left out, which can move the gradients at and beside In. In our tests it moved some heavy elements' by next to nothing, and Bi's in Bi₂Se₃ by over half."], "caution": "Some of these results are doubtful; see the notes after them.", "structure": {"cell": {"a": 3.65, "b": 4.751, "c": 8.261}, "sites": [["Y", "1a", 0, 0, 0], ["Y", "1b", 0, 0.5, 0.489], ["Zn", "1c", 0.5, 0, 0.3223], ["In", "1c", 0.5, 0, 0.6446], ["In", "1d", 0.5, 0.5, 0.173], ["In", "1d", 0.5, 0.5, 0.8297]], "relaxed_in": "r²SCAN", "starting_structure": "a calculated one from the Alexandria database"}, "values": {"sites": {"Y1": {"Vzz_1e21_V_per_m2": -4.41, "asymmetry": 0.05}, "Y2": {"Vzz_1e21_V_per_m2": -4.71, "asymmetry": 0.08}, "Zn": {"Vzz_1e21_V_per_m2": 3.57, "asymmetry": 0.1, "isotope": "67Zn", "quadrupole_coupling_size_MHz": 10.5, "highest_NQR_line_MHz": 3.15}, "In1": {"Vzz_1e21_V_per_m2": 7.45, "asymmetry": 0.28, "Vzz_axis": "along a", "isotope": "115In", "quadrupole_coupling_size_MHz": 139, "highest_NQR_line_MHz": 23.0}, "In2": {"Vzz_1e21_V_per_m2": 7.9, "asymmetry": 0.67, "Vzz_axis": "along a", "isotope": "115In", "quadrupole_coupling_size_MHz": 147, "highest_NQR_line_MHz": 23.7}, "In3": {"Vzz_1e21_V_per_m2": 6.04, "asymmetry": 0.02, "Vzz_axis": "along a", "isotope": "115In", "quadrupole_coupling_size_MHz": 113, "highest_NQR_line_MHz": 18.8}}}, "ground_state": {"method": "r²SCAN", "program": "dft", "energy_above_hull_meV_per_atom": 46, "magnetic_order": "none"}, "notes_on_the_results": {"notes": ["By Löwdin's projections, In1's p orbital along the axis of Vzz holds 0.78 electrons, and the two across it 0.86 each on average; In2's p orbital along the axis of Vzz holds 0.81 electrons, and the two across it 0.94 each on average; In3's p orbital along the axis of Vzz holds 0.76 electrons, and the two across it 0.78 each on average. These counts move charge from anions to cations, so they compare only between sites with like neighbours, and to about 0.03 electron. In our tests an imbalance of under 0.2 electron followed the gradient poorly.", "At Y1, Y2 and Zn, a coarser mesh of k-points may change the gradient by up to a quarter, or by 0.04 × 10²¹ V/m² where it is small."]}, "run_times": {"this_property": ["r²SCAN single point with electric field gradients (6 atoms, 2,688 k-points): 40 s on 16 vCPUs (Intel Xeon).", "r²SCAN single point with electric field gradients (6 atoms, 1,300 k-points): 45 s on 4 vCPUs (Intel Xeon).", "r²SCAN single point (6 atoms, 630 k-points): 42 s on 4 vCPUs (Intel Xeon).", "Together these used 16 vCPU-minutes."]}}